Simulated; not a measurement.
{"material": "A free film of monoclinic (P2₁/c) ZrO2 with (-111) faces, 6 layers of cations thick, at its crystal's own lattice, with 2 × (H2O taken up) on each face of the cell, doped with 1 × (1 Si for Zr) in the cell", "series": ["A free film of monoclinic (P2₁/c) ZrO2 with (-111) faces, 6 layers of cations thick, at its crystal's own lattice, with both faces ended alike, doped with 1 × (1 Si for Zr) in the cell. What changes is the ending.", "A free film of a compound in the phase monoclinic (P2₁/c) with (-111) faces, 6 layers of cations thick, at its crystal's own lattice, with 2 × (H2O taken up) on each face of the cell, doped with 1 × (1 Si for the host's cation) in the cell. What changes is the compound.", "A free film of monoclinic (P2₁/c) ZrO2 with (-111) faces, 6 layers of cations thick, at its crystal's own lattice, with 2 × (H2O taken up) on each face of the cell, doped with 1 × (a dopant's neutral group) in the cell. What changes is the dopant.", "A free film of ZrO2, 6 layers of cations thick, with 4 in each, at its crystal's own lattice, with 2 × (H2O taken up) on each face of the cell, doped with 1 × (1 Si for Zr) in the cell. What changes is the phase and its face."], "method": "Plane-wave PAW DFT in VASP 6.6.1, with static nuclei and a 600 eV cutoff, on a neutral periodic film of Zr23SiO52H8 with 14 Å of vacuum and a dipole correction. It was cut from the crystal's r²SCAN+rVV10 structure (indexed on a cell of 5.130, 5.234 and 5.291 Å at 90.0°, 99.1° and 90.0°), with a face of 6.760 × 7.328 Å at 63.6°. Energies are on a 1×2 k-mesh that is shifted off Γ. Levels are on a 2×2 one with Γ, which can miss a band's edge, and so are HSE06's energies, as differences from r²SCAN+rVV10's. One-shot HSE06 is HSE06's energy and levels on r²SCAN+rVV10's orbitals, without self-consistency. There is no vibrational energy, substrate or electrode. The cell has 24 cation sites, 4 in each layer, so the dopants aren't dilute. At each depth the learned potential PET-MAD, with an electrostatic term of ours, searched their sites and surroundings, from the undoped film's r²SCAN+rVV10 structure. The dopants stay in the named layers of cations, or for an anion beside them, and anything that only balances their charge may lie about a layer further. The middle is only 2 layers under a face's, so it isn't the bulk. It is both central layers, which dopants may share, so the sign of the vacuum's step there can depend on which the search took. The faces' water and hydroxyls start as in the undoped film. Their protons may move, and their O may be replaced or taken, but they weren't otherwise searched again. A vacancy is the undoped film's site that ends empty, so one at an adsorbed water's or hydroxyl's place means that this has filled the vacancy in the lattice. r²SCAN+rVV10 relaxed the lowest few, with every atom free and steps from PET-MAD, and the other functionals' values are single points on the lowest that keeps the phase, or failing that the lowest. For the solution energy the undoped film takes up 1 cation of α-cristobalite and gives off 1 cation of monoclinic ZrO2. By our own mark, a doped film keeps its phase if the bonds of the half of its cations that lie furthest from the dopants are, as vectors, within 0.16 Å of the undoped film's on average.", "known_errors": ["r²SCAN+rVV10's segregation energies, against 4 estimated from annealed surfaces (Y in ZrO2 and Al2O3, Ca in MgO and Mg in Al2O3): 143% off on average (our mark is 50%), and 3 are too large in size; 4 of 4 have the right sign. This missed our marks. Their trends across dopants, and the solution energies, are unchecked.", "The crystals' ionisation energies in HSE06, one-shot or self-consistent, against 9 from photoemission on oxides and GaN: 7% off on average (our mark is 10%), and 3 are too large in size; the changes between them are 71% off (mark 50%), and 24 of 27 go the right way. This missed our marks.", "A search with twice the effort, from another seed, found a lower form, by over 0.05 eV a cell, in 3 of 35 of the dopants' depths that keep their phase. The largest gain was 1.05 eV a cell, or 70% of their mean solution energy.", "With hydrogen on the faces, the levels depend on which of several nearly tied arrangements is lowest. In 33 of our first 94 watered films with several forms, those within 0.1 eV of each other differed by over 0.5 eV in the vacuum's step, and by up to 1.9 eV, or 30% of an ionisation energy.", "In PBEsol, Quantum ESPRESSO's energies for each area differ from VASP's by 1.1% on average, in 82 of our bare films.", "On average over the 319 of our bare ZrO2 films that had both, one-shot HSE06 differs from self-consistent HSE06 by 0.2% in the energy for each area, +0.05 eV (+0.6%) in the ionisation energy and +0.12 eV (+2.4%) in the gap.", "A dopant's own empty level may be further off. One-shot gaps are wider than self-consistent ones by 10% in TiO2, 32% in CeO2, and within 5% of them in our other compounds that had both.", "A doped film often has several nearly tied forms, and which is lowest can change the vacuum's step by 1 eV, or as much as its whole size."], "doubts": ["Some of these results are doubtful; see the notes after them."], "thickness_at_the_crystal's_density_nm": 1.9, "segregation_energy_eV_per_Si": {"about": "The film's energy with the dopants there, over that with them in its middle.", "in the top layer": {"r²SCAN+rVV10": -1.335, "r²SCAN": -1.283, "PBEsol": -1.363, "LDA": -1.647, "one-shot HSE06": -1.37, "methods_agree_on_the_sign": "yes"}, "in the second layer": {"r²SCAN+rVV10": -0.498, "r²SCAN": -0.478, "PBEsol": -0.478, "LDA": -0.597, "one-shot HSE06": -0.51, "methods_agree_on_the_sign": "yes"}}, "about_the_edges": "Against the vacuum beside each face. The film's own edges are its last filled and first empty levels, wherever in the film they lie.", "the_undoped_film's_own_edges_eV": {"r²SCAN+rVV10": {"top": {"ionisation_energy": 6.61, "electron_affinity": 2.41}, "bottom": {"ionisation_energy": 6.61, "electron_affinity": 2.41}, "gap": 4.2}, "one-shot HSE06": {"top": {"ionisation_energy": 7.34, "electron_affinity": 1.97}, "bottom": {"ionisation_energy": 7.34, "electron_affinity": 1.97}, "gap": 5.37}}, "about_the_sites": "Coordinations are Hoppe's effective ones, with their weighted bond lengths, and charges are Bader's.", "with_the_dopants": {"in the top layer": {"search": "PET-MAD relaxed 446 starts, of which 0 left the phase, and r²SCAN+rVV10 relaxed 3. Of PET-MAD's starts, 5 came from the forms that like dopants or hosts take. The others ended +0.06 and +0.11 eV from this one.", "r²SCAN+rVV10_change_in_the_bonds_far_from_them_A": 0.02, "that_change_in_each_layer_from_the_top_A": [0.51, 0.1, 0.05, 0.03, 0.01, 0.01], "solution_energy_eV_per_Si": {"r²SCAN+rVV10": 0.728, "r²SCAN": 0.837, "PBEsol": 0.611, "LDA": 0.284, "one-shot HSE06": 0.848, "methods_agree_on_the_sign": "yes"}, "change_from_the_undoped_film_in_the_top's_vacuum_over_the_bottom's_eV": {"r²SCAN+rVV10": 0.76, "r²SCAN": 0.76, "PBEsol": 0.69, "LDA": 0.69}, "the_film's_own_edges_eV": {"r²SCAN+rVV10": {"top": {"ionisation_energy": 7.38, "electron_affinity": 3.14}, "bottom": {"ionisation_energy": 6.62, "electron_affinity": 2.38}, "gap": 4.24}, "one-shot HSE06": {"top": {"ionisation_energy": 8.11, "electron_affinity": 2.7}, "bottom": {"ionisation_energy": 7.35, "electron_affinity": 1.94}, "gap": 5.41}}, "r²SCAN+rVV10_sites": [{"what": "Si", "depth_under_the_top_layer_A": 0.19, "coordination": 4.0, "bond_A": 1.625, "bader_charge_e": 3.21}]}, "in the second layer": {"search": "PET-MAD relaxed 374 starts, of which 0 left the phase, and r²SCAN+rVV10 relaxed 5. Of PET-MAD's starts, 2 came from the forms that like dopants or hosts take. The others ended +0.20, +0.37, +0.44 and +0.46 eV from this one.", "r²SCAN+rVV10_change_in_the_bonds_far_from_them_A": 0.04, "that_change_in_each_layer_from_the_top_A": [0.32, 0.64, 0.15, 0.07, 0.04, 0.03], "solution_energy_eV_per_Si": {"r²SCAN+rVV10": 1.565, "r²SCAN": 1.643, "PBEsol": 1.497, "LDA": 1.335, "one-shot HSE06": 1.709, "methods_agree_on_the_sign": "yes"}, "change_from_the_undoped_film_in_the_top's_vacuum_over_the_bottom's_eV": {"r²SCAN+rVV10": -0.58, "r²SCAN": -0.58, "PBEsol": -0.55, "LDA": -0.56}, "the_film's_own_edges_eV": {"r²SCAN+rVV10": {"top": {"ionisation_energy": 6.06, "electron_affinity": 1.92}, "bottom": {"ionisation_energy": 6.64, "electron_affinity": 2.5}, "gap": 4.14}, "one-shot HSE06": {"top": {"ionisation_energy": 6.79, "electron_affinity": 1.45}, "bottom": {"ionisation_energy": 7.37, "electron_affinity": 2.03}, "gap": 5.35}}, "r²SCAN+rVV10_sites": [{"what": "Si", "depth_under_the_top_layer_A": 2.53, "coordination": 4.0, "bond_A": 1.629, "bader_charge_e": 3.21}]}, "in the middle": {"search": "PET-MAD relaxed 234 starts, of which 0 left the phase, and r²SCAN+rVV10 relaxed 3. Of PET-MAD's starts, 5 came from the forms that like dopants or hosts take. The others ended +0.04 and +0.15 eV from this one.", "r²SCAN+rVV10_change_in_the_bonds_far_from_them_A": 0.06, "that_change_in_each_layer_from_the_top_A": [0.04, 0.07, 0.17, 0.43, 0.14, 0.07], "solution_energy_eV_per_Si": {"r²SCAN+rVV10": 2.063, "r²SCAN": 2.12, "PBEsol": 1.975, "LDA": 1.932, "one-shot HSE06": 2.218, "methods_agree_on_the_sign": "yes"}, "change_from_the_undoped_film_in_the_top's_vacuum_over_the_bottom's_eV": {"r²SCAN+rVV10": 0.46, "r²SCAN": 0.46, "PBEsol": 0.41, "LDA": 0.41}, "the_film's_own_edges_eV": {"r²SCAN+rVV10": {"top": {"ionisation_energy": 6.68, "electron_affinity": 2.65}, "bottom": {"ionisation_energy": 6.22, "electron_affinity": 2.18}, "gap": 4.04}, "one-shot HSE06": {"top": {"ionisation_energy": 7.42, "electron_affinity": 2.19}, "bottom": {"ionisation_energy": 6.96, "electron_affinity": 1.73}, "gap": 5.23}}, "r²SCAN+rVV10_sites": [{"what": "Si", "depth_under_the_top_layer_A": 9.74, "coordination": 4.0, "bond_A": 1.668, "bader_charge_e": 3.19}]}}, "r²SCAN+rVV10_structure_with_the_dopants_in_the_top_layer": {"cell_A": [[6.76, 0.0, 0.0], [3.255, 6.566, 0.0], [0.0, 0.0, 35.0]], "fractional_positions": {"H": "0.2740 0.3166 0.8000; 0.4028 0.0041 0.7740; 0.7991 0.0421 0.7670; 0.5447 0.3993 0.7619; 0.9920 0.5327 0.2225; 0.4627 0.1955 0.2055; 0.7139 0.0420 0.2038; 0.1545 0.1405 0.2000", "O": "0.2352 0.2465 0.7804; 0.4706 0.8675 0.7611; 0.3134 0.5470 0.7575; 0.6961 0.2839 0.7565; 0.8823 0.9039 0.7564; 0.8413 0.5136 0.7228; 0.0789 0.1357 0.7226; 0.4809 0.1493 0.7048; 0.0574 0.6914 0.6983; 0.4423 0.7629 0.6917; 0.7616 0.2666 0.6746; 0.1448 0.3517 0.6596; 0.7046 0.8707 0.6546; 0.3851 0.5156 0.6362; 0.1117 0.9014 0.6345; 0.7918 0.5434 0.6158; 0.3514 0.0646 0.6113; 0.7221 0.1735 0.6022; 0.0777 0.6165 0.5795; 0.4448 0.7244 0.5694; 0.0068 0.2442 0.5654; 0.6856 0.8931 0.5490; 0.4113 0.2711 0.5423; 0.0905 0.9192 0.5258; 0.6541 0.4367 0.5206; 0.0154 0.5519 0.5095; 0.3839 0.9803 0.4900; 0.7453 0.0949 0.4794; 0.3078 0.6156 0.4740; 0.9878 0.2630 0.4587; 0.7119 0.6410 0.4500; 0.3936 0.2884 0.4347; 0.9541 0.8094 0.4300; 0.3150 0.9257 0.4196; 0.6869 0.3492 0.3989; 0.0476 0.4653 0.3885; 0.6085 0.9855 0.3835; 0.2914 0.6320 0.3678; 0.0150 0.0101 0.3604; 0.6948 0.6589 0.3441; 0.2537 0.1811 0.3392; 0.6258 0.2839 0.3278; 0.9871 0.7197 0.3090; 0.3501 0.8407 0.2997; 0.9091 0.3621 0.2920; 0.5873 0.0005 0.2729; 0.3166 0.3842 0.2717; 0.0079 0.0187 0.2552; 0.5475 0.5586 0.2511; 0.9345 0.6657 0.2348; 0.2208 0.2061 0.2156; 0.6164 0.1857 0.2065", "Zr": "0.2129 0.8200 0.7346; 0.1986 0.3770 0.7274; 0.6945 0.8341 0.7154; 0.4995 0.2103 0.6464; 0.0320 0.6555 0.6377; 0.4666 0.7551 0.6334; 0.9939 0.2066 0.6260; 0.8063 0.5840 0.5547; 0.3322 0.0297 0.5474; 0.7654 0.1328 0.5438; 0.2909 0.5798 0.5352; 0.1064 0.9543 0.4646; 0.6334 0.4004 0.4565; 0.0679 0.5022 0.4520; 0.5919 0.9507 0.4449; 0.4110 0.3237 0.3730; 0.9342 0.7711 0.3667; 0.3686 0.8748 0.3621; 0.8952 0.3191 0.3536; 0.7034 0.6970 0.2830; 0.2291 0.1453 0.2746; 0.6739 0.2477 0.2695; 0.1966 0.6951 0.2666", "Si": "0.8218 0.3004 0.7185"}}, "notes_on_the_results": {"doubts": ["With the host's own atoms put back, the film with the dopants in the top layer relaxes in PET-MAD to 0.66 eV over the undoped film, so its values probably include a lasting rearrangement of the host or its protons."]}, "run_times": ["a crystal's r²SCAN+rVV10 relaxation in VASP, with steps from PET-MAD (12 atoms): 274 s on 16 vCPUs (AMD EPYC).", "a search of the faces with the learned potential PET-MAD, 4 runs (72 to 84 atoms): 107 to 544 s each on 16 vCPUs (AMD EPYC, Intel Xeon).", "a film's r²SCAN+rVV10 relaxation in VASP, with steps from PET-MAD, 15 runs (72 to 84 atoms): 894 to 4,567 s each on 16 vCPUs (AMD EPYC, Intel Xeon).", "a search of the dopants' sites with the learned potential PET-MAD, 10 runs (84 atoms): 165 to 489 s each on 32 vCPUs (AMD EPYC, Intel Xeon).", "a search of the dopants' sites with the learned potential PET-MAD, 3 runs (84 atoms): 134 to 221 s each on 8 vCPUs (AMD EPYC).", "a film's single points in VASP, in r²SCAN+rVV10, r²SCAN, PBEsol and the LDA, with Bader's charges by critic2, 4 runs (84 atoms): 2,038 to 2,716 s each on 16 vCPUs (AMD EPYC, Intel Xeon).", "a film's one-shot HSE06 single point in VASP, after one in r²SCAN+rVV10, 4 runs (84 atoms): 1,437 to 1,866 s each on 32 vCPUs (AMD EPYC, Intel Xeon).", "a crystal's single points in VASP, in r²SCAN+rVV10, r²SCAN, PBEsol and the LDA, with Bader's charges by critic2, 2 runs (12 atoms): 203 to 253 s each on 8 vCPUs (AMD EPYC).", "a crystal's one-shot HSE06 single point in VASP, after one in r²SCAN+rVV10, 3 runs (12 atoms): 104 to 276 s each on 8 vCPUs (AMD EPYC).", "a crystal's r²SCAN+rVV10 relaxation in VASP, with steps from PET-MAD (12 atoms): 447 s on 8 vCPUs (AMD EPYC).", "a crystal's single points in VASP, in r²SCAN+rVV10, r²SCAN, PBEsol and the LDA, with Bader's charges by critic2 (12 atoms): 179 s on 16 vCPUs (AMD EPYC)."]}